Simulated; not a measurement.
{"title": "AsH₂* + H* → AsH* + H₂(g), at neighbouring atoms of two dimers in one row (Ge–AsH₂ and Ge–H) on otherwise H-covered Ge(001)-2×1", "sort": "elimination from an adsorbed fragment", "process": "epitaxy on Ge from the vapour, or its doping, pretreatment or contamination", "equation": "AsH₂* + H* → AsH* + H₂(g)", "surface": "H-covered Ge(001)-2×1: rows of dimers, eight to a cell. Each dangling bond bears H, except at the reacting site. The site is neighbouring atoms of two dimers in one row (Ge and Ge), of which the first bears AsH₂ and the second H. In the equation, * marks a group on the surface.", "series": [{"series": "elimination from an adsorbed fragment, as the reaction changes (crystal: Ge; face: (001)-2×1; cover of the other sites: H; site: neighbouring atoms of two dimers in one row)", "what_changes": "the reaction", "here": "AsH₂* + H* → AsH* + H₂(g), at neighbouring atoms of two dimers in one row (Ge–AsH₂ and Ge–H)"}, {"series": "elimination from an adsorbed fragment, as the crystal changes (reaction: AsH₂* + H* → AsH* + H₂(g); face: (001)-2×1; cover of the other sites: H; site: neighbouring atoms of two dimers in one row)", "what_changes": "the crystal", "here": "Ge, at neighbouring atoms of two dimers in one row (Ge–AsH₂ and Ge–H)"}, {"series": "elimination from an adsorbed fragment, as the site changes (reaction: AsH₂* + H* → AsH* + H₂(g); crystal: Ge; face: (001)-2×1; cover of the other sites: H)", "what_changes": "the site", "here": "at neighbouring atoms of two dimers in one row (Ge–AsH₂ and Ge–H)"}], "method": {"slab": "The slab has 7 atomic layers, and was built at the bulk's r²SCAN+rVV10 lattice constants. Its lowest two layers are held, as is the underside's ending of H. The top's reconstruction and cover were chosen, and weren't tested against others. For this record DFT relaxed all but the 64 held atoms of the slab's 162 (Ge₁₁₂AsH₄₉), in a periodic cell of 16.00 by 16.00 Å at 90° (2.56 nm²) that is 27.5 Å high.", "dft": "Plane-wave PAW DFT in our DFT code, with a cutoff of 510 eV (around which the plane waves fade out), the single k-point (0.25, 0.25), Gaussian smearing of 0.02 eV and a dipole correction. Each gas is one molecule in a box, at the same cutoff. Structures were converged on r²SCAN+rVV10's own forces, to 0.03 eV/Å unless a doubt says otherwise, by our optimiser, in which a learned potential only chooses the next point. Each energy is then a single point with a search for lower electronic states, magnetic ones included. The values in HSE06-D3(BJ), rev-vdW-DF2, RPBE and ωB97M-V are such single points on r²SCAN+rVV10's structures, and not those methods' own minima or saddles. RPBE has no dispersion term, so can put a state that dispersion binds, as it does a large adsorbed molecule, far too high.", "search": "Paths were searched with the potential PET-MAD (PET-MAD-S 1.6, learned from r²SCAN without spin), with D3(BJ) added. From 4 choices of reacting atoms it relaxed 288 poses with the bonds half made, tried to climb from 8 of them to saddles, and drove the bonds from 30 other starts, and found 28 paths, repeats included. The choices were of these sorts: the group's H leaves with the other site's H; the group's H leaves with the other site's H, and its As atom bonds to that site. One of the lowest paths was then tried in DFT. A path, or another reaction altogether, may exist.", "zero_point_terms": "They are harmonic, from the vibrations of 10 atoms at and around the reacting bonds, with all the others held. Each is for r²SCAN+rVV10's own states, and needn't suit a method whose value is between others.", "warnings": "The optimiser's points go through the program's interface for dynamics, which can warn of a trajectory's energy whenever the search jumps to an unrelated structure. A real change of electronic state at a given structure shows against its single point, and is then listed as a doubt."}, "known_errors": ["This sort of step hasn't been checked against measurements. Where 17 of our saddles' energies from the gas were set against experiments, mostly for small molecules on silicon and metals, r²SCAN+rVV10 was off by 0.38 eV on average (70% of their mean size), and too low in 16. On the same structures the error was 0.30 eV (55%) in rev-vdW-DF2, 0.28 eV (51%) in RPBE.", "In 94 random steps of this kind, a second search with two to four times the tries found a path more than 0.1 eV lower, or one with no barrier, in 6, where barriers averaged 1.0 eV. Six slower ones hadn't ended, and neither search can find a mechanism that wasn't among its routes.", "On our structures, mostly of non-metals, VASP's single points repeated 133 of r²SCAN+rVV10's barriers to 0.008 eV on average (1% of their mean size), and 159 reaction energies to 0.012 eV (1%). A finer k-mesh moved such values by under 0.01 eV on average (under 1%), and by 0.17 eV at most.", "Energies are electronic ones, extrapolated to no smearing, with no zero-point, thermal or entropy terms and no spin–orbit coupling. They hold for this slab and coverage, and the slab's size wasn't varied for this case."], "reacting_bonds": {"where_the_product's_search_began": "the group's H leaves with the other site's H", "bonds_to_form": ["H161–H159"], "bonds_to_break": ["As160–H161", "Ge15–H159"]}, "outcome": "No path for this step was found, so the barrier is unknown. One search ended thus: “The search hadn't ended after 540 DFT calculations.” The product is the lowest that a separate search with the potential found, relaxed by DFT.", "values": [{"quantity": "barrier", "definition": "No path was found.", "eV": null}, {"quantity": "reaction energy", "definition": "The energy of the products apart less that of the surface before the step. It's negative where the step releases energy.", "eV": {"r²SCAN+rVV10": 1.03, "HSE06-D3(BJ)": 1.11, "rev-vdW-DF2": 0.72, "RPBE": 0.68, "ωB97M-V": 1.31}, "agreement": "The slab's 4 methods with dispersion agree on the sign, and span 0.59 eV, or 57% of r²SCAN+rVV10's value. RPBE, without dispersion, has the same sign as r²SCAN+rVV10.", "zero_point_term_to_add_eV": {"r²SCAN+rVV10": -0.13}}], "states": {"about": "All of these are r²SCAN+rVV10's, unless a key names another method. An atom's number is its place in the cell, and a bonded neighbour is any atom within about 1.3 times the sum of the covalent radii, which at a saddle can be a mere contact. Energies count from the surface before the step, with any arriving gas far away. Stiff vibrations are the harmonic ones above 1300 cm⁻¹, of the atoms around the reacting bonds alone. Bader's charges are left out where their basins were doubtful, and on a slab with covalent bonds between like atoms, where their signs can mislead. Löwdin's are on another scale, and are too positive by the electrons that their orbitals miss, as their mean shows. A slab's gap and edges are those of the whole thin slab at its k-points, surface states and underside included, so they aren't the material's own. Those points omit Γ, so they can overstate even the slab's gap, and serve only to compare states. Where a molecule has no bound empty level, its LUMO is a state of its box. The dipole is the whole cell's, and is positive where its positive end is on top.", "in_order": [{"state": "the surface before the step", "is": "a minimum", "energy_eV": 0.0, "lengths_Å": {"H161–H159": 5.32, "As160–H161": 1.52, "Ge15–H159": 1.54}, "stiff_vibrations_per_cm": [2045, 2052, 2162, 2174], "bonded_neighbours_Å": {"Ge15": "H159 1.54, Ge31 2.45, Ge27 2.45, Ge16 2.50", "H159": "Ge15 1.54", "As160": "H162 1.52, H161 1.52, Ge11 2.44", "H161": "As160 1.52"}, "loewdin_charges_e": {"Ge15": 0.09, "H159": -0.02, "As160": 0.04, "H161": 0.03, "mean of all atoms": 0.03}, "gap_eV": {"r²SCAN+rVV10": 1.78, "HSE06-D3(BJ)": 2.17}, "band_edges_from_the_vacuum_eV": {"r²SCAN+rVV10": {"highest_filled": -5.1, "lowest_empty": -3.33}, "HSE06-D3(BJ)": {"highest_filled": -5.28, "lowest_empty": -3.11}}, "dipole_e_Å": 0.21}, {"state": "the surface after the step", "is": "a minimum", "stiff_vibrations_per_cm": [2046, 2116], "bonded_neighbours_Å": {"Ge15": "Ge27 2.43, Ge16 2.50, Ge31 2.55, As160 2.57", "As160": "H162 1.53, Ge11 2.57, Ge15 2.57"}, "loewdin_charges_e": {"Ge15": 0.05, "As160": 0.02, "mean of all atoms": 0.03}, "gap_eV": {"r²SCAN+rVV10": 1.45, "HSE06-D3(BJ)": 1.83}, "band_edges_from_the_vacuum_eV": {"r²SCAN+rVV10": {"highest_filled": -5.07, "lowest_empty": -3.63}, "HSE06-D3(BJ)": {"highest_filled": -5.25, "lowest_empty": -3.41}}, "dipole_e_Å": 0.14, "other_bonds_since_the_reactants": "Ge15–As160 formed"}, {"state": "the leaving gas", "is": "a molecule of H₂", "lengths_Å": {"H161–H159": 0.74}, "stiff_vibrations_per_cm": [4430], "bonded_neighbours_Å": {"H159": "H161 0.74", "H161": "H159 0.74"}, "loewdin_charges_e": {"H159": 0.04, "H161": 0.04, "mean of all atoms": 0.04}, "homo_lumo_gap_eV": {"r²SCAN+rVV10": 10.91, "HSE06-D3(BJ)": 11.49}}]}, "structures": {"about": "Positions in Å of the reacting groups and the atoms that hold them, with the vacuum along +z. The slab is periodic in its plane, so two bonded atoms may be printed a cell apart. The minima and saddles are r²SCAN+rVV10's.", "the surface before the step": "Ge11 8.74 8.00 15.34; Ge15 8.75 12.00 15.33; Ge16 11.25 12.00 15.33; Ge27 8.12 10.00 14.06; Ge31 8.12 14.00 14.07; H159 8.21 11.99 16.77; As160 7.74 8.00 17.57; H161 8.59 6.83 18.02; H162 8.75 9.00 18.10", "the surface after the step": "Ge11 8.75 8.28 15.34; Ge15 8.75 11.72 15.34; Ge16 11.24 11.94 15.32; Ge27 8.19 10.00 13.71; Ge31 8.08 13.91 14.23; As160 8.14 10.00 17.15; H162 6.69 10.00 16.67"}, "run_times": ["relaxations with the learned potential PET-MAD and D3(BJ) (162 atoms): 34 s on 8 vCPUs (AMD EPYC).", "search for the step's paths with the learned potential PET-MAD and D3(BJ), 2 runs (162 atoms): 4,486 to 5,505 s each on 16 vCPUs (AMD EPYC).", "r²SCAN+rVV10 relaxation in our DFT code, with the learned potential PET-MAD choosing the steps, 2 runs (160 to 162 atoms): 120 to 136 s each on 16 vCPUs (AMD EPYC).", "r²SCAN+rVV10 single point in our DFT code, with a search for lower electronic states, 4 runs (160 to 162 atoms): 296 to 758 s each on 16 vCPUs (AMD EPYC).", "r²SCAN+rVV10 search for saddles and their ends in our DFT code, with the learned potential PET-MAD choosing the steps, 2 runs (162 atoms): 29,531 to 48,515 s each on 16 vCPUs (AMD EPYC, Intel Xeon).", "search for the lowest product with the learned potential PET-MAD and D3(BJ) (162 atoms): 263 s on 16 vCPUs (AMD EPYC).", "r²SCAN+rVV10 relaxation of a molecule in our DFT code, with the learned potential PET-MAD choosing the steps (2 atoms): 8 s on 8 vCPUs (AMD EPYC).", "r²SCAN+rVV10 single point of a molecule in our DFT code, with a search for lower electronic states (2 atoms): 20 s on 8 vCPUs (AMD EPYC 9755).", "rev-vdW-DF2 single point of a molecule in our DFT code, with a search for lower electronic states (2 atoms): 20 s on 8 vCPUs (AMD EPYC 9755).", "RPBE single point of a molecule in our DFT code, with a search for lower electronic states (2 atoms): 5 s on 8 vCPUs (AMD EPYC 9755).", "HSE06-D3(BJ) single point of a molecule in our DFT code, with a search for lower electronic states (2 atoms): 11 s on 8 vCPUs (AMD EPYC 9755).", "ωB97M-V single point of a molecule in our DFT code, with a search for lower electronic states (2 atoms): 42 s on 8 vCPUs (AMD EPYC 9755).", "rev-vdW-DF2 single point in our DFT code, with a search for lower electronic states, 2 runs (160 to 162 atoms): 281 to 365 s each on 16 vCPUs (Intel Xeon).", "RPBE single point in our DFT code, with a search for lower electronic states, 2 runs (160 to 162 atoms): 213 to 545 s each on 16 vCPUs (AMD EPYC, Intel Xeon).", "HSE06-D3(BJ) single point in our DFT code, with a search for lower electronic states, 2 runs (160 to 162 atoms): 39 to 41 s each on one H100.", "ωB97M-V single point in our DFT code, with a search for lower electronic states, 2 runs (160 to 162 atoms): 128 to 132 s each on one H100.", "r²SCAN+rVV10 force constants by finite differences in our DFT code, 2 runs (160 to 162 atoms): 2,206 to 2,297 s each on 16 vCPUs (Intel Xeon, Intel Xeon 6975P-C).", "r²SCAN+rVV10 force constants by finite differences in our DFT code (2 atoms): 26 s on 8 vCPUs (AMD EPYC 9755)."]}